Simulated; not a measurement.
{"material": "amorphous Mg₁O₀.₈₆N₀.₁ on 4H-SiC", "family": "amorphous insulators on GaN and silicon carbide", "design": {"channel": "4H-SiC", "host": "Mg", "guest": "Mg", "share": 0.3, "nitrogen": 0.1}, "what": "band alignment of amorphous Mg₁O₀.₈₆N₀.₁ on 4H-SiC(0001)", "method": "The line-up is the mean of 4 stacks in r²SCAN, and the insulator's edges are the median of 5 vibrating cells in dielectric-dependent PBE0. All were quenched with the learned potential PET-MAD. The channel's edges are HSE06's, with spin–orbit coupling. The code is our DFT code, but for the channel's lattice and spin–orbit shift and the permittivity, which are VASP's. The interfaces are abrupt, with no interlayer. A stack has a gap if r²SCAN gives it over 0.3 eV at its one k-point. The others are averaged in, and the barriers are unsound if they are the majority. VASP is version 6.6.1, in our patched build r9 for the channel, and its unpatched build for the permittivity. Stacks and cells of the glass are tested by their structures, with limits of our own, and those that fail are left out of the means. A stack fails if no chain of bonds leads through its insulator, if it holds a molecule of N₂, or if it partly crystallised. A cell of the glass fails for either of the last two reasons, and also counts as partly crystallised if neighbouring cations' bond-order vectors q₆ overlap by over 0.5 on average. One with a bond between two anions is also run in r²SCAN on 2×2×2 k-points, and fails unless it has a gap of at least 0.5 eV there. Any that fail several tests are counted under only one. The method's own check against measurements was made without these tests. The optical permittivity is from r²SCAN in VASP.", "check_against_measurements": {"summary": "Barriers for holes were compared with 18 photoemission values from three groups, mostly of simple oxides on GaN. A change of insulator within one group's values was 0.63 eV off, against 1.03 eV for predicting no change, but among the metal oxides alone it was hardly better than predicting no change. Barriers for electrons failed the same check (1.6 eV off, no better than no change), and oxynitrides, the interface's own dipole and the other properties are unchecked.", "properties": {"barrier for holes": {"bar": "missed, with an error in a change of 0.63 eV, where 0.5 was allowed and predicting no change gives 1.03", "least_change_taken_as_resolved": "0.65 eV"}}, "failed": {"barrier for electrons": "an error in a change of 1.63 eV, against a bar of 0.50 and 1.60 for predicting no change"}}, "known_limit": "Against 12 measured cases on GaN and SiC, ten of this method's conduction edges were within about 0.8 eV, as often high as low. MgO's was about 3 eV too low, and that of an oxide of Al and Ti 1.5 eV too high. So a change in the barrier for electrons between insulators was no better than predicting none.", "caveats": ["By our own rule, a cell is partly crystallised if its cations' strongest Bragg peak is over half a perfect crystal's. Glassy ones have 0.15 to 0.4 of it, and some lie between.", "The hybrid's gaps of these glasses can miss those of real films by about 2 eV either way. Silica's is 9.9 eV against a measured 8.9 (Afanas'ev and Stesmans, 2000), and MgO's barriers on GaN are 2.3 eV for holes and 0.1 for electrons, against a measured 1.2 and 2.8 (Supardan and colleagues, 2019)."], "percent_of_stacks_with_a_gap": null, "channel_gap_ev": 3.137, "values": {"electron_barrier_ev": null, "hole_barrier_ev": null, "insulator_gap_ev": 4.221, "density_g_cm3": 2.847, "optical_permittivity": 3.115}, "standard_errors_of_sampling": {"electron_barrier_ev": null, "hole_barrier_ev": null, "insulator_gap_ev": 0.073, "density_g_cm3": 0.03, "optical_permittivity": 0.01}, "tests_of_the_structures": {"stacks": {"calculated": 10, "passed": 4, "partly_crystallised": 6}, "cells_of_the_glass": {"calculated": 6, "passed": 5, "partly_crystallised": 1}}, "definitions": "The barrier for holes is the channel's valence edge less the insulator's, and that for electrons is the insulator's conduction edge less the channel's. By our own rule, the glass's valence edge passes over one filled level for every 20 anions, which in oxides usually puts it 0.2 to 0.7 eV under the highest, and with nitrogen can put it further. Its conduction edge passes over up to as many empty levels that are spread over fewer than ten atoms.", "notes_on_the_results": {"why_null": "On GaN, this method put the conduction edge about 3 eV too low for MgO, and 1.5 eV too high for an oxide of Al and Ti, so it gives no barrier for electrons for insulators like those. Values of percent_of_stacks_with_a_gap and hole_barrier_ev that aren't known to be sound are left out."}, "run_times": ["r²SCAN and HSE06 on the channel's crystal in our DFT code (8 atoms): 8 s on 16 vCPUs (Intel Xeon).", "melt, quench and vibrations of the glass with PET-MAD, 6 runs (133 atoms): 2,557 to 3,021 s each on 4 vCPUs (AMD EPYC).", "r²SCAN relaxation of the glass in our DFT code, 6 runs (133 atoms): 213 to 528 s each on 16 vCPUs (AMD EPYC).", "levels of the glass in our DFT code, once with HSE06 and twice with dielectric-dependent PBE0, 6 runs (133 atoms): 305 to 602 s each on 16 vCPUs (AMD EPYC).", "melt and quench of the insulator on the channel with PET-MAD, 10 runs (306 atoms): 1,238 to 1,796 s each on 16 vCPUs (AMD EPYC).", "r²SCAN relaxation of the stack in our DFT code, 10 runs (402 atoms): 287 to 547 s each on 16 vCPUs (Intel Xeon)."]}